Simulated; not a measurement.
{"formula": "Tl2CaP2O6", "space_group": "R-3m", "property": "electric field gradients and quadrupole couplings", "method": {"name": "r²SCAN", "program": "dft", "known_error": "In our tests on 74 crystals, 83 quadrupole couplings of various elements lay typically 10% from the measured ones, and within 25% four times in five, though small ones can be far off."}, "notes": ["The gradients are for atoms at rest. Vzz is the tensor's principal value of largest size. A coupling is the size of eQVzz/h, for the isotope's tabulated quadrupole moment Q (Stone, IAEA, INDC(NDS)-0833, 2021).", "Spin–orbit coupling is left out, which can move the gradients at and beside Tl. In our tests it moved some heavy elements' by next to nothing, and Bi's in Bi₂Se₃ by over half.", "We haven't compared a gradient at Tl with measurement, so the known error doesn't cover it.", "The remaining notes are on the crystal's structure and ground state.", "The gap in r²SCAN is typically 20 to 30% too narrow, by our tests.", "With spin–orbit coupling a gap in r²SCAN is usually too narrow, so it needn't be nearer the real one than the gap without."], "values": {"sites": {"Tl": {"Vzz_1e21_V_per_m2": 8.29, "asymmetry": 0.0}, "Ca": {"Vzz_1e21_V_per_m2": 1.13, "asymmetry": 0.0, "isotope": "43Ca", "quadrupole_coupling_size_MHz": 1.12, "highest_NQR_line_MHz": 0.24}, "P": {"Vzz_1e21_V_per_m2": -0.99, "asymmetry": 0.0}, "O": {"Vzz_1e21_V_per_m2": 7.2, "asymmetry": 0.16, "Vzz_axis": "towards a neighbouring P", "isotope": "17O", "quadrupole_coupling_size_MHz": 4.46, "highest_NQR_line_MHz": 1.33}}}, "structure": {"cell": {"a": 5.879, "c": 17.119}, "sites": [["Tl", "6c", 0, 0, 0.2269], ["Ca", "3a", 0, 0, 0], ["P", "6c", 0, 0, 0.4361], ["O", "18h", 0.1445, 0.8555, 0.5892]], "relaxed_in": "r²SCAN", "starting_structure": "a calculated one from the Alexandria database"}, "ground_state": {"method": "r²SCAN", "program": "dft", "energy_above_hull_meV_per_atom": 29, "magnetic_order": "none"}, "notes_on_the_results": {"notes": ["By Löwdin's projections, O's p orbital along the axis of Vzz holds 1.56 electrons, and the two across it 1.75 each on average. These counts move charge from anions to cations, so they compare only between sites with like neighbours, and to about 0.03 electron. In our tests an imbalance of under 0.2 electron followed the gradient poorly."]}, "run_times": {"this_property": ["r²SCAN single point with electric field gradients (11 atoms, 245 k-points): 12 s on 4 vCPUs (Intel Xeon).", "r²SCAN single point (11 atoms, 245 k-points): 13 s on 4 vCPUs (Intel Xeon).", "Together these used 1.7 vCPU-minutes."]}}